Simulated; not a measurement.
{"formula": "SrCu2O4", "space_group": "I4_1/a", "property": "self-trapping of a carrier as a small polaron", "of": {"carrier": "electron"}, "method": {"name": "r²SCAN supercell at one k-point, searched from several distortions in PBEsol, with the carrier's self-interaction avoided by taking its energy from an orbital of the distorted, neutral cell and its forces from a run with a twentieth of it, and corrected for the cell's size", "program": "VASP 6.6.1, with our DFT code for the permittivities, and pydefect 0.10.1 for the correction", "known_error": "In 34 cases in oxides and halides, of which only three were free holes, it agreed with measurement on whether a carrier traps itself."}, "notes": ["A starting distortion around a single atom was calculated for Cu, and for no other element.", "The remaining notes are on the crystal's structure and ground state.", "In our tests on oxides and fluorides of Cu or Ag that is beyond divalent, the gap in r²SCAN was typically 45 to 65% narrower than HSE06's, which may itself be too wide."], "caution": "Some of these results are doubtful; see the notes after them.", "values": {"trapping_energy_eV": 0.0}, "structure": {"origin_choice": 2, "cell": {"a": 5.954, "c": 9.464}, "sites": [["Sr", "4a", 0, 0.25, 0.125], ["Cu", "8d", 0, 0, 0.5], ["O", "16f", 0.1426, 0.0103, 0.3283]], "relaxed_in": "r²SCAN", "starting_structure": "a calculated one, made by putting other elements into a structure from the Materials Project or the Crystallography Open Database and relaxing it with the learned potential PET-OMat"}, "ground_state": {"method": "r²SCAN", "program": "our DFT code", "energy_above_hull_meV_per_atom": 0, "magnetic_order": "none"}, "notes_on_the_results": {"notes": ["The supercell has 70 atoms, and its images lie 9.5 Å apart. In that cell, at one mean-value k-point, away from Γ, VASP relaxed two starting distortions with PBEsol, in which none bound the electron, and then the likeliest of them with r²SCAN. In r²SCAN, at that k-point, the undistorted cell's lowest empty orbital is 50% on Cu and 48% on O, counting only what lies within spheres about the atoms, which would miss much of it if it is s-like.", "No self-trapped electron was found. Held on a single Cu (one with 4 O neighbours), it costs 0.05 eV more than a free electron at the conduction-band bottom, and is on the verge of spreading out. So the trapping energy is given as 0, though that cost is within this method's error. A large polaron, wider than the cell, isn't ruled out."]}, "run_times": {"this_property": ["Our DFT code, r²SCAN single point (14 atoms, 4×4×4 k-mesh): 5 s on 4 vCPUs (Intel Xeon 6975P-C).", "Our DFT code, r²SCAN DFPT Γ-point phonons, permittivity and Born charges with their ground state (14 atoms, 128 k-points, further k-points of its own for the field's response): 48 s on 16 vCPUs (Intel Xeon).", "pydefect, finite-size charge corrections, 3 runs: 3 s each on 4 vCPUs (AMD EPYC), summing to 9 s."]}}